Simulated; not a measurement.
{"formula": "ZnGaON", "space_group": "Pmc2_1", "property": "Bader charges", "method": {"name": "r²SCAN, with Bader's analysis of the density", "program": "our DFT code", "known_error": "In our tests on over 100 crystals, our DFT code's and VASP's mean charges of an element differed by 0.01 e in the median, and by about 0.3 e at most, in perchlorates, where our DFT code's match a calculation with all the electrons."}, "notes": ["A Bader charge is not an oxidation state: in a salt it's usually smaller, and in an alloy it also counts how the atoms share the space.", "Our own script averages the atoms' charges, and gives any maximum of the density on a bond between two like atoms of a non-metal or metalloid to those atoms.", "The remaining notes are on the crystal's structure and ground state.", "The gap of an oxide of Zn, Cd, In or tetravalent Sn in r²SCAN is often half the real one."], "values": {"mean_charges_e": {"Zn": 1.17, "Ga": 1.76, "O": -1.33, "N": -1.6}, "mean_basin_volumes_Å3": {"Zn": 10.7, "Ga": 9.1, "O": 12.8, "N": 13.9}}, "structure": {"cell": {"a": 3.203, "b": 5.593, "c": 5.199}, "sites": [["Zn", "2a", 0, 0.1532, 0], ["Ga", "2b", 0.5, 0.329, 0.4868], ["O", "2b", 0.5, 0.3481, 0.8582], ["N", "2a", 0, 0.1821, 0.3791]], "relaxed_in": "r²SCAN", "starting_structure": "a calculated one from the Open Quantum Materials Database"}, "ground_state": {"method": "r²SCAN", "program": "our DFT code", "energy_above_hull_meV_per_atom": 42, "magnetic_order": "none"}, "notes_on_the_results": {"notes": ["The remaining notes are on the crystal's structure and ground state.", "The crystal lies 42 meV per atom above another structure of this formula, one from our own calculations in space group P3m1."]}, "run_times": {"this_property": ["Our DFT code, r²SCAN single point with Bader charges (8 atoms, 400 k-points): 18 s on 4 vCPUs (AMD EPYC)."]}}